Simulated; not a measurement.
{"formula": "V6MoCr", "space_group": "Cmmm", "property": "altermagnetism and spin splitting", "method": {"name": "r²SCAN", "program": "dft", "known_error": "Its classing of a given order agreed with a second analysis for all 137 antiferromagnets in our tests, so it is as sure as the calculated order and structure."}, "notes": ["The remaining notes are on the crystal's structure and ground state.", "r²SCAN puts the magnetic metals Cr, Fe and Co too low in energy beside many of their compounds, so one that has been made can seem unstable, most of all where that element is among its competing phases.", "r²SCAN can give a metal moments that are too large, or that the real one lacks, and can choose the wrong order."], "structure": {"cell": {"a": 6.008, "b": 8.62, "c": 4.137}, "sites": [["V", "4e", 0.25, 0.25, 0], ["V", "4h", 0.2523, 0, 0.5], ["V", "4j", 0, 0.2554, 0.5], ["Mo", "2a", 0, 0, 0], ["Cr", "2b", 0.5, 0, 0]], "relaxed_in": "r²SCAN", "starting_structure": "a calculated one from the Alexandria database"}, "values": {"is_altermagnet": false, "largest_spin_moment_within_a_sphere_μB": 1.62}, "ground_state": {"method": "r²SCAN", "program": "dft", "energy_above_hull_meV_per_atom": 35, "magnetic_order": "antiferromagnetic"}, "notes_on_the_results": {"notes": ["In the calculated order, spins are opposed in all of the Cr–V2 pairs at 2.55 Å and in none of the V2–V2 pairs at 2.98 Å. An element's sites are numbered as they come in the structure. The real crystal's pattern can be another.", "It isn't an altermagnet, since a translation takes one spin's atoms to the other's, which makes the two spins' bands the same at every k-point. None of the orders that were searched is one."]}}